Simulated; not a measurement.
{"formula": "CoGa2TeO8", "space_group": "Cmmm", "property": "refractive index and optical absorption", "method": {"name": "r²SCAN+U by independent particles, moved to HSE06's gap, without excitons, local fields, phonons or spin–orbit coupling", "program": "dft", "known_error": "We have no test on magnets, and in our tests on 54 other crystals with direct gaps over 1.2 eV, it missed the refractive index measured below the gap by 3% on average."}, "notes": ["The onsets share the error of HSE06's gap. In our tests on 44 magnetic insulators of 3d metals, HSE06 missed the measured gap, mostly an edge of absorption, by 0.7 eV on average, and was usually too wide.", "The remaining notes are on the crystal's structure and ground state.", "In our tests on oxides, the gap in r²SCAN with a U missed measured ones by 0.5 eV on average, and was about as often too wide as too narrow.", "r²SCAN+U can choose the wrong magnetic order, or give one to a crystal that really has none."], "caution": "Some of these results are doubtful; see the notes after them.", "structure": {"cell": {"a": 6.236, "b": 6.533, "c": 5.905}, "sites": [["Co", "2a", 0, 0, 0], ["Ga", "4l", 0, 0.5, 0.2408], ["Te", "2d", 0, 0, 0.5], ["O", "4g", 0.2942, 0, 0], ["O", "4h", 0.3064, 0, 0.5], ["O", "8n", 0, 0.1882, 0.2475]], "relaxed_in": "r²SCAN+U (U = 2.3 eV on Co)", "starting_structure": "a guess, made by putting other elements into a known structure and scaling its cell"}, "values": {"refractive_index_at_long_wavelengths": 2.29, "electronic_permittivity": 5.27, "refractive_index_at_589_nm": 2.49, "refractive_index_at_589_nm_by_polarisation": {"along a": 2.79, "along b": 2.21, "along c": 2.43}, "birefringence_at_long_wavelengths": 0.362, "birefringence_at_589_nm": 0.586, "abbe_number": null, "onset_of_direct_absorption_at_1_per_μm_eV": 2.59, "onset_above_band_gap_eV": 0.2, "onset_of_direct_absorption_at_10_per_μm_eV": 2.82, "direct_absorption_at_589_nm_per_μm": 0, "efficiency_of_an_ideal_solar_cell_0.5_μm_thick_by_direct_absorption_percent": 10.4}, "ground_state": {"method": "r²SCAN+U", "program": "dft", "energy_above_hull_meV_per_atom": 73, "magnetic_order": "antiferromagnetic"}, "notes_on_the_results": {"notes": ["Every transition is moved up by 1.33 eV, which makes the least direct gap 2.43 eV, as in HSE06. The band gap in HSE06 is 2.40 eV, and without phonons nothing is absorbed between the two.", "The transition across r²SCAN+U's least direct gap is forbidden or nearly so: its Kane energy 2|p|²/m is under 0.01 eV. The first transition at that point whose mean Kane energy is 1 eV or more lies 1.48 eV higher.", "Some polarisation reaches 1 per μm at 2.51 eV, and at 2.90 eV all of them do, a spread of 0.38 eV. By axis, it is first reached at 2.51 eV along a, 2.80 eV along b and 2.90 eV along c.", "Up to 9 eV, the mean ε₂, smoothed, has peaks of 4.3 at 3.0 eV, 4.2 at 4.0 eV and 4.9 at 5.7 eV.", "The mean index rises by 0.2899 from 656 to 486 nm, for an Abbe number of 5.1, which doesn't count, since the crystal absorbs at or near those wavelengths.", "Sunlight (AM1.5G) offers 7.6 mA/cm² above the band gap of 2.40 eV, of which a film 500 nm thick on a mirror, with no reflection at its front, absorbs 5.4. With only the radiative loss of a perfect absorber with that gap, a film's efficiency would be 10.4%. That is as uncertain as the absorption near the edge.", "The shift exceeds the gap that it corrects, so the strength of the absorption near the edge is uncertain. Where that absorption is strong, the index is uncertain too, even at long wavelengths. In a magnet one shift for all transitions is crude, and those within an ion's own shell, which colour many such crystals, are missing. If p, d or f levels of Te form a band edge, spin–orbit coupling mixes them, which can brighten a weak or forbidden transition, though not one that parity forbids, and can shrink the spread between polarisations.", "The order of its spins splits polarisations that the given structure makes alike, so the spread of the onsets is unsure, and the birefringence may owe something to that order."]}, "run_times": {"this_property": ["HSE06 single point with band energies (24 atoms, 36 k-points, bands at 4 k-points, spin-polarised): 63 s on 16 vCPUs (AMD EPYC).", "r²SCAN+U single point with independent-particle optics, 2 runs (24 atoms, 192 k-points, spin-polarised): 41 s (1 k-point for the optics, 40 empty bands) and 74 min (69 empty bands) on 16 vCPUs (AMD EPYC).", "Together these used 20 vCPU-hours."]}}